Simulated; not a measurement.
{"fragment": "CHNH", "formula": "CH2N", "face": "PtSi(011)", "about": "Part of a network of reactions for the thermal atomic layer deposition of PtSi on itself. The slab was cut from the crystal at rev-vdW-DF2's lattice (a = 5.657, b = 3.626, c = 5.967 Å), and is 8.2 Å thick, with its lowest 50% of atoms held and Si outermost. In rev-vdW-DF2 it had the lowest surface energy of 37 endings of 9 low-index faces that aren't polar, each in its smallest cell, at chemical potentials midway between those of the film's equilibria with its two neighbouring solids. In rev-vdW-DF2's tests of this slab with Cl, CO and an adatom, a finer k-mesh than the energies' moved an energy of adsorption by up to 0.02 eV (1.4%), and more held layers by 0.11 eV (9.7%), where the percentages are of those energies' mean size.", "method": "Plane-wave PAW DFT. rev-vdW-DF2 made the structures and vibrations, from starts that learned potentials proposed, and r²SCAN+rVV10, optB88-vdW and RPBE are single points on those structures. optB88-vdW is close kin to rev-vdW-DF2, so their agreement shows little, and RPBE has no dispersion, so it binds large fragments too weakly. A star marks what is adsorbed. Each fragment is alone in its cell on a clean face, where a film that grows is crowded and rough. Energies are electronic, with no zero-point energy unless they say so. The slab is Pt48Si48, with its lowest 48 atoms held, in a cell of 1.58 nm² by 25 Å, with a dipole correction. Its k-mesh is 2×2 shifted for structures and 2×2 shifted for energies, which are extrapolated from a Gaussian smearing of 0.2 eV. Each energy had a search for lower electronic states. rev-vdW-DF2's also tested for a magnet, and the other methods have spin only where it found one. Free molecules and solids were relaxed in rev-vdW-DF2 too, in cells and meshes of their own, and each method has one cutoff for them and the slab. Atoms count as bonded within 1.22 times the sum of their covalent radii plus 0.1 Å, and hollows of different stacking aren't told apart. Wavenumbers are with the slab held still, so by the reduced mass the stretch of a bond to one of its atoms is too low, by up to about half where that atom is much the lighter.", "search": "The learned potential PET-MAD relaxed 40 starts, which were made by docking it at random sites. It then tried 16 changes to the lowest. Another learned potential relaxed 96 more starts. DFT relaxed 3 of the proposed structures.", "known_errors": ["Against 9 binding energies of H, O and small molecules on Ru, Rh and Ir, derived from measurements, the mean absolute error was 0.33 eV (29% of the mean size) in rev-vdW-DF2, 0.49 (43%) in r²SCAN+rVV10, 0.33 (29%) in optB88-vdW and 0.29 (25%) in RPBE. In rev-vdW-DF2, all of them were too strong. RPBE's error is mostly that of NH₃ and two alkanes, which it binds too weakly or not at all. In rev-vdW-DF2, 7 differences between them of over 0.2 eV (0.61 on average) were 25% off, and 100% had the right sign. So rev-vdW-DF2 missed our pass mark (0.2 eV and 25%, with differences under 50% off and 85% right in sign). Trends between faces are barely tested. No measured case had a halogen, a precursor or a large ligand, or was on Mo or a compound.", "A random 75 early fragments were searched again, about three times as hard and from another seed. In rev-vdW-DF2 that found a state over 0.1 eV lower (3% of a mean formation energy) in 6 of them, by at most 0.8 eV. The larger ones among them had had about 50 to 65 starts on PET-MAD, where later ones have 112."], "formation_energy_eV": {"reaction": "CH4(g) + NH3(g) → CHNH* + 2.5 H2(g)", "rev-vdW-DF2": 1.43, "r²SCAN+rVV10": 1.48, "optB88-vdW": 1.43, "RPBE": 2.07, "range": "0.64 eV, 40% of their mean size (0.05 eV without RPBE)", "signs": "agree"}, "in_rev-vdW-DF2": {"bonded": "C to 1 Pt and 1 Si; N to 1 Si", "bonds_to_the_slab_Å": {"C1–Si(s)": [1.93], "C1–Pt(s)": [2.31], "N3–Si(s)": [1.76]}, "own_bonds_Å": {"C1–H2": 1.1, "C1–N3": 1.41, "N3–H4": 1.02}, "bader_charge_e": -1.23, "bader_charges_e": {"C1": -0.27, "H2": 0.06, "N3": -1.42, "H4": 0.39}, "work_function_eV": {"clean": 5.07, "with_it": 4.67}, "d_band_centre_of_the_bonded_atoms_when_clean_eV": -3.52, "largest_move_of_a_slab_atom_Å": 0.22, "poses_and_their_eV_above_it_on_the_structures_mesh": [["C to 1 Pt and 1 Si; N to 1 Si", 0.0], ["C to 1 Si; N to 1 Si", 0.08], ["C to 1 Pt and 1 Si; N to 1 Si", 0.12]], "structure_Å": "C1 0.00 0.00 1.17; H2 0.27 -0.78 1.90; N3 0.56 1.27 1.41; H4 0.87 1.51 2.35; Pt(s) 0.59 -0.19 -1.06; Si(s) -1.59 -0.20 0.10; Si(s) 0.73 2.15 -0.11"}, "run_times": ["a search for a fragment's poses with the learned potential PET-MAD (100 atoms): 224 s on 16 vCPUs (Intel Xeon).", "relaxations with a learned potential, and not DFT (100 atoms): 15 s on one shared H100.", "rev-vdW-DF2 relaxation of a slab, 4 runs (96 to 100 atoms): 43 to 360 s each on 16 vCPUs (AMD EPYC, Intel Xeon).", "rev-vdW-DF2 single point on a slab, with a search for lower electronic states, 4 runs (96 to 100 atoms): 25 to 1,098 s each on 16 vCPUs (AMD EPYC, Intel Xeon).", "r²SCAN+rVV10 single point on a slab, with a search for lower electronic states, 2 runs (96 to 100 atoms): 137 to 392 s each on 16 vCPUs (AMD EPYC, Intel Xeon).", "optB88-vdW single point on a slab, with a search for lower electronic states, 2 runs (96 to 100 atoms): 42 to 51 s each on 16 vCPUs (AMD EPYC).", "RPBE single point on a slab, with a search for lower electronic states, 2 runs (96 to 100 atoms): 25 to 120 s each on 16 vCPUs (AMD EPYC, Intel Xeon).", "rev-vdW-DF2 force constants of an adsorbate by finite differences in the DFT code (100 atoms): 484 s on 16 vCPUs (AMD EPYC)."]}